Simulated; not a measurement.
{"formula": "InBi", "space_group": "P6_3/m", "property": "orbital make-up of the electronic states", "method": {"name": "r²SCAN+rVV10, with Löwdin's projections of the states", "program": "our DFT code", "known_error": "In our tests on 61 crystals, our DFT code and VASP agreed within 0.05 eV on a centre and 1 point on a share nine times in ten, but another choice of orbitals often changes a share by 10 to 60% of itself, and typically moves a centre by 0.1 eV, or by 0.3 for an early metal's d and 0.7 for a metal's p."}, "notes": ["Our DFT code projects the states on free atoms' orbitals, made orthogonal by Löwdin's method, and our own script averages over energy, so counts and shares are approximate.", "A shell's centre is the mean energy of the middle 80% of its filled states, over all its element's atoms, and its marks are the means around their 10% and 90% points. Its count includes its share of the bonds, so a formally empty shell has one too.", "Energies are from the Fermi level, and states are counted down to −17 eV. A shell may have gaps between its marks, so its centre is a mean and needn't be a level. Weight in a distant band can pull a mark far out, and the centre too.", "Densities of states are of both spins, and are converged to about 5%, except beside narrow peaks and in dips. Those at the Fermi level are averaged over about 0.1 eV, so beside a steep edge they take in its tail.", "The rest of the states lies in shells that aren't named, such as most elements' outer s, or in no orbital, as between the atoms.", "These states are calculated without spin–orbit coupling, which would split Bi 6p and In 5p."], "caution": "The crystal's structure or ground state is in some doubt; see the notes after the results.", "structure": {"cell": {"a": 9.851, "c": 4.492}, "sites": [["In", "6h", 0.1291, 0.2476, 0.25], ["Bi", "6h", 0.4912, 0.3846, 0.25]], "relaxed_in": "r²SCAN+rVV10", "starting_structure": "a calculated one from the Alexandria database"}, "values": {"filled_shells": {"In 5s": {"electrons_per_atom": 1.3, "centre_eV": -4.77, "lower_mark_eV": -8.3, "upper_mark_eV": -1.0}, "In 5p": {"electrons_per_atom": 1.7, "centre_eV": null, "lower_mark_eV": null, "upper_mark_eV": -0.5}, "Bi 6s": {"electrons_per_atom": 1.8, "centre_eV": -10.75, "lower_mark_eV": -12.4, "upper_mark_eV": -5.5}, "Bi 6p": {"electrons_per_atom": 3.1, "centre_eV": -2.6, "lower_mark_eV": -6.5, "upper_mark_eV": -0.6}}, "states_at_the_fermi_level_per_eV_per_atom": 0.52, "mean_states_per_eV_per_atom_in_ranges_from_the_fermi_level": {"−1.5 to 0 eV": 0.53, "−0.3 to 0 eV": 0.52, "0 to 0.3 eV": 0.41, "0 to 1.5 eV": 0.5}, "shares_at_the_fermi_level_percent": {"Bi 6p": 48, "In 5p": 32, "In 5s": 13, "Bi 6s": 4, "the rest": 2}, "states_at_the_fermi_level_per_eV_per_atom_of_its_element": {"In 5s": 0.13, "In 5p": 0.34, "Bi 6s": 0.045, "Bi 6p": 0.51}}, "ground_state": {"method": "r²SCAN+rVV10", "program": "our DFT code", "energy_above_hull_meV_per_atom": 133, "magnetic_order": "none"}, "notes_on_the_results": {"notes": ["Part of In 5p lies far down, among the s bands, which pull its lower mark down to −10.0 eV, and can pull its centre too, which comes out at −3.56 eV, so neither is given as a value.", "Within 1.5 eV of the Fermi level the density of states, per eV and atom and averaged over about 0.1 eV, is highest (0.60) at the lower end of that range. Within 1.5 eV of the Fermi level it is lowest (0.38) at +0.30 eV.", "The remaining notes are on the crystal's structure and ground state.", "The crystal lies 133 meV per atom above another structure of this formula, one from the Materials Project in space group F-43m.", "Another structure of this formula, a measured one (COD 9008957) in space group P4/nmm, lies 120 meV per atom below the crystal."]}, "run_times": {"this_property": ["Our DFT code, r²SCAN+rVV10 single point with density of states (12 atoms, 128 k-points, 960-point k-mesh for the density of states): 17 s on 16 vCPUs (AMD EPYC)."]}}